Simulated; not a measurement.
{"formula": "La3Bi", "space_group": "Pm-3m", "property": "optical response and colour of a metal", "method": {"name": "r²SCAN+rVV10", "program": "dft", "known_error": "In our tests on 21 metals, its reflectance near 633 nm missed the measured one by 4 percentage points in the median, but by 19 to 28 in copper, TiN and AuAl₂, and in an earlier test by 38 in VN."}, "notes": ["The spectrum is that of independent particles, without local fields or spin–orbit coupling. The free electrons' damping isn't calculated, but taken as 0.1 eV. The transitions between bands are smeared by 0.1 eV, and their lifetimes, which would smooth peaks and dips, are left out.", "A reflectance is a flat surface's at normal incidence, and the colour is that of its mirror reflection in daylight. They and ε are means over polarisations. The film is free-standing and has that mean ε, and the sunlight is AM1.5G. The sphere is far smaller than the wavelength, and a value for a range is a mean over photon energy.", "r²SCAN+rVV10 misplaces the f levels of La, so the transitions from or to them are unreliable.", "The lowest plasmon is taken as the first energy at which ε₁ rises through zero with an ε₂ under 2, or under 5 if that zero is sharp. The strongest peak of energy loss can lie far higher. Over 8 eV ε₁ often grazes zero, so the plasmon can be many eV wide, and another zero could have counted. Its energy hasn't been tested against measurement."], "values": {"unscreened_plasma_energy_of_free_electrons_eV": 4.76, "lowest_plasmon_eV": 10.25, "interband_onset_eV": null, "reflectance_percent": {"450 nm": 42, "550 nm": 56, "633 nm": 67, "650 nm": 67}, "permittivity_at_633_nm": {"ε1": -11, "ε2": 13}, "interband_ε2": {"0.5 eV": 83, "0.75 eV": 61, "1 eV": 50, "1.25 eV": 28, "1.5 eV": 17, "2 eV": 12, "3 eV": 10, "5 eV": 8.1}, "plasmonic_quality_−ε1/ε2_at_633_nm": 0.79, "colour_CIELAB": {"L*": 81, "a*": -1, "b*": 14, "C*": 14}, "sunlight_absorbed_by_an_opaque_piece_percent": 34, "daylight_through_a_10_nm_film_percent": 34, "absorption_of_a_small_sphere_in_water_um2_per_um3": {"400 to 700 nm": 23, "700 to 1350 nm": 4.4}, "mean_interband_ε2_from_800_to_2500_nm": 46}, "structure": {"cell": {"a": 5.032}, "sites": [["La", "3c", 0, 0.5, 0.5], ["Bi", "1a", 0, 0, 0]], "relaxed_in": "r²SCAN+rVV10", "starting_structure": "a calculated one from the Alexandria database"}, "ground_state": {"method": "r²SCAN+rVV10", "program": "dft", "energy_above_hull_meV_per_atom": 66, "magnetic_order": "none"}, "notes_on_the_results": {"notes": ["The mean ε₁ first rises through zero at 3.24 eV, but with an ε₂ of 8.8 that is too damped to count as a plasmon. The lowest zero that is sharp, or has little loss, is the plasmon at 10.25 eV.", "Up to 8 eV, the mean ε₂ of the transitions between bands has a local peak of 15 at 3.6 eV. It is already over 1 at 0.3 eV, the lowest energy that is looked at, so no onset is given. A clear window, in which it stays under 1 just above the plasmon, is looked for only where the plasmon lies under 5 eV.", "Between 0.5 and 5 eV, a small sphere of it in water absorbs with its most prominent peak at 2.58 eV, where its cross-section for each volume is 35 μm² per μm³ and ε is −3.1 + 7.8i. By 5 eV that cross-section has risen further, to 66. The sphere's plasmon needs ε₁ near −3.5 and a small ε₂."]}, "run_times": {"this_property": ["r²SCAN+rVV10 single point with independent-particle optics (4 atoms, 500 k-points, 98 bands, k·p interpolation between the k-points): 38 s on 4 vCPUs (Intel Xeon)."]}}